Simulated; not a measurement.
{"material": "Ba₀.₅Sr₀.₅HfO₃/La₀.₅Bi₀.₅ScO₃ on Ba₀.₅Sr₀.₅HfO₃(001)", "family": "junctions of perovskite oxides", "design": {"substrate": "Ba0.5Sr0.5HfO3", "face": "001", "first": "Ba0.5Sr0.5HfO3", "second": "La0.5Bi0.5ScO3"}, "junction": "Ba₀.₅Sr₀.₅HfO₃/La₀.₅Bi₀.₅ScO₃ on Ba₀.₅Sr₀.₅HfO₃(001)", "structure": "perovskite", "substrate": "Ba₀.₅Sr₀.₅HfO₃", "face": "(001)", "method": {"program": "dft", "version": "0.2.0 for most permittivities and relaxations of superlattices", "settings": "PAW at 520 eV. Each layer is relaxed in r²SCAN as a strained bulk crystal. Its band edges are those of a dielectric-dependent hybrid, which is PBE0 with its share of exact exchange set once to the inverse of the layer's electronic permittivity in r²SCAN. r²SCAN adds the shifts from a finer k-mesh and from spin–orbit coupling. The potentials at the atoms of an r²SCAN superlattice line up the two layers, whose middles are held while the interfaces relax, and the barriers are the mean of its two interfaces'."}, "check_against_measurements": {"summary": "The barrier for holes was compared with five measured junctions (Schafranek et al., 2011; Treske et al., 2015; Baniecki et al., 2017; Kim et al., 2019; Hoffmann et al., 2026), which are too few for a verdict. Two of the five are photoemission values that their authors think 0.3 and 0.4 eV too small, and two more junctions were left out since laboratories disagree. Its mean error was 0.58 eV in a value, more than the measured values' mean size of 0.34 eV, and 0.43 eV in a change between two junctions, which beats predicting no change (0.73 eV) only through one of the five. Two barriers calculated as 1.1 eV were measured as 0.16 and 0.30 eV, and one calculated as −0.54 eV as 0.15 eV. HSE06, which hadn't been chosen beforehand, did better on the same five, with 0.37 eV in a value and 0.16 eV in a change. The barrier for electrons did worse than predicting no change, with a mean error of 1.2 eV on six junctions, whose values were derived from valence offsets and gaps, or from tunnelling fits that their authors call underestimates (Kim et al., 2017 and 2019; Cho et al., 2021). Alloys and the gaps are unchecked.", "properties": {"barrier for holes": {"bar": "missed, with too few cases, an error in a change of 0.43 eV, against a bar of 0.35 and 0.73 for predicting no change, and an error in a value of 0.58 eV, against a bar of 0.17", "least_change_taken_as_resolved": "0.75 eV"}}, "failed": {"barrier for electrons": "an error in a change of 0.83 eV, against a bar of 0.13 and 0.27 for predicting no change"}}, "warnings": "An alloy is one small ordered cell, the interfaces are undoped, and the atoms don't vibrate. Whether a layer could be grown, or would relax its strain, separate or take another structure, is untested. Each bulk layer keeps a centre of inversion, so a ferroelectric is calculated unpolarised. The superlattice's free planes can polarise. In five junctions with a titanate, barring their moves in the plane changed the r²SCAN line-up by up to 0.05 eV. Relaxed in the DFT code's r²SCAN, eleven alloys' lattice constants lay from 0.1% below to 0.8% above the interpolated ones, so an alloy's strains can be out by that much. Two B cations in equal amounts are in rock-salt order, whose gap may be far from a random alloy's. The layers share an AO plane at one interface and a BO₂ plane at the other, and the barriers are the mean of the two. Those planes leave no charge even where the cations' valences differ, so any electron gas is left out.", "definitions": "The barrier for electrons is the second layer's conduction edge less the first's, and that for holes is the first's valence edge less the second's. Of the four methods, the last is the result, and the only one that the check against measurements speaks of. The substrate only sets the lattice in the plane. Strain is positive under tension, against a lattice that in an alloy is interpolated linearly between calculated ones.", "barriers_from_the_first_layer_into_the_second_eV": {"r²SCAN": {"electrons": -0.18, "holes": -0.764}, "HSE06": {"electrons": -0.198, "holes": -1.008}, "dielectric-dependent hybrid": {"electrons": -0.35, "holes": -1.238}, "that hybrid with spin–orbit coupling": {"electrons": -0.907, "holes": -1.236}}, "calculated_alignment": "straddling (type I)", "layers": [{"material": "Ba₀.₅Sr₀.₅HfO₃", "is_an_ordered_model_of_an_alloy": true, "strains_along_the_cell_vectors_in_the_plane_percent": [0.0, 0.0], "principal_strains_in_the_plane_percent": [0.0, 0.0], "strain_along_the_growth_percent": 0.06, "mean_bonds_A": {"Hf–O": 2.083}, "mean_B_O_B_angles_degrees": {"in the plane": 167.6, "across the plane": 164.3}, "electronic_permittivity_r2scan": 4.21, "share_of_exact_exchange": 0.237, "orbitals_of_the_edges_r2scan": {"valence": {"O 2p": 0.997}, "conduction": {"O 2p": 0.016, "Hf 5d": 0.984}}, "gap_eV": {"r²SCAN": 4.418, "HSE06": 5.423, "dielectric-dependent hybrid": 6.058, "that hybrid with spin–orbit coupling": 6.0}, "structure_before_relaxing_A": {"symbols": ["O", "O", "O", "O", "O", "O", "O", "O", "O", "O", "O", "O", "Hf", "Hf", "Hf", "Hf", "Ba", "Sr", "Ba", "Sr"], "cell": [[5.844, 0.0, 0.0], [0.0, 5.844, 0.0], [0.0, 0.0, 8.264]], "positions": [[1.3149, 1.6071, -0.206617], [4.2369, 1.3149, 0.206617], [1.6071, 4.5291, -0.206617], [4.5291, 4.2369, 0.206617], [0.292177, 0.0, 2.066], [2.629823, 2.922, 2.066], [1.3149, 1.6071, 4.338617], [4.2369, 1.3149, 3.925383], [1.6071, 4.5291, 4.338617], [4.5291, 4.2369, 3.925383], [-0.292177, 0.0, 6.198], [3.214177, 2.922, 6.198], [0.0, 0.0, 0.0], [2.922, 2.922, 0.0], [0.0, 0.0, 4.132], [2.922, 2.922, 4.132], [2.922, 0.0, 2.066], [0.0, 2.922, 2.066], [2.922, 0.0, 6.198], [0.0, 2.922, 6.198]]}, "structure_after_relaxing_A": {"symbols": ["O", "O", "O", "O", "O", "O", "O", "O", "O", "O", "O", "O", "Hf", "Hf", "Hf", "Hf", "Ba", "Sr", "Ba", "Sr"], "cell": [[5.844, 0.0, 0.0], [0.0, 5.844, 0.0], [0.0, 0.0, 8.269036]], "positions": [[1.339058, 1.582951, 7.994732], [4.294497, 1.372496, 0.001668], [1.549503, 4.471504, 8.267368], [4.504942, 4.261049, 0.274304], [0.161336, 0.234651, 2.067259], [2.685296, 2.762743, 2.067259], [1.339058, 1.582951, 4.408822], [4.294497, 1.372496, 4.13285], [1.549503, 4.471504, 4.136186], [4.504942, 4.261049, 3.860214], [5.682664, -0.234651, 6.201777], [3.158704, 3.081257, 6.201777], [-0.0, -0.0, 0.0], [2.922, 2.922, 0.0], [-0.0, -0.0, 4.134518], [2.922, 2.922, 4.134518], [2.949366, -0.027577, 2.067259], [0.038569, 2.882416, 2.067259], [2.894634, 0.027577, 6.201777], [-0.038569, 2.961584, 6.201777]]}}, {"material": "La₀.₅Bi₀.₅ScO₃", "is_an_ordered_model_of_an_alloy": true, "strains_along_the_cell_vectors_in_the_plane_percent": [2.26, 2.26], "principal_strains_in_the_plane_percent": [2.26, 2.26], "strain_along_the_growth_percent": -1.6, "mean_bonds_A": {"Sc–O": 2.136}, "mean_B_O_B_angles_degrees": {"in the plane": 146.5, "across the plane": 143.7}, "electronic_permittivity_r2scan": 5.32, "share_of_exact_exchange": 0.188, "orbitals_of_the_edges_r2scan": {"valence": {"O 2p": 0.817, "La 5d": 0.007, "La 4f": 0.009, "Bi 6s": 0.144, "Bi 6p": 0.015}, "conduction": {"O 2s": 0.05, "O 2p": 0.166, "Sc 3d": 0.214, "La 5d": 0.019, "La 4f": 0.03, "Bi 6p": 0.507}}, "gap_eV": {"r²SCAN": 3.473, "HSE06": 4.217, "dielectric-dependent hybrid": 4.47, "that hybrid with spin–orbit coupling": 3.858}, "structure_before_relaxing_A": {"symbols": ["O", "O", "O", "O", "O", "O", "O", "O", "O", "O", "O", "O", "Sc", "Sc", "Sc", "Sc", "La", "Bi", "La", "Bi"], "cell": [[5.844, 0.0, 0.0], [0.0, 5.844, 0.0], [0.0, 0.0, 7.974482]], "positions": [[1.3149, 1.6071, -0.199368], [4.2369, 1.3149, 0.199368], [1.6071, 4.5291, -0.199368], [4.5291, 4.2369, 0.199368], [0.292192, 0.0, 1.99362], [2.629808, 2.922, 1.99362], [1.3149, 1.6071, 4.186609], [4.2369, 1.3149, 3.787873], [1.6071, 4.5291, 4.186609], [4.5291, 4.2369, 3.787873], [-0.292192, 0.0, 5.980861], [3.214192, 2.922, 5.980861], [0.0, 0.0, 0.0], [2.922, 2.922, 0.0], [0.0, 0.0, 3.987241], [2.922, 2.922, 3.987241], [2.922, 0.0, 1.99362], [0.0, 2.922, 1.99362], [2.922, 0.0, 5.980861], [0.0, 2.922, 5.980861]]}, "structure_after_relaxing_A": {"symbols": ["O", "O", "O", "O", "O", "O", "O", "O", "O", "O", "O", "O", "Sc", "Sc", "Sc", "Sc", "La", "Bi", "La", "Bi"], "cell": [[5.844, 0.0, 0.0], [0.0, 5.844, 0.0], [0.0, 0.0, 7.952899]], "positions": [[1.157947, 1.772808, 7.465346], [4.038082, 1.131203, 0.349063], [1.805918, 4.712797, 7.603836], [4.686053, 4.071192, 0.487553], [0.577288, 0.204182, 1.988225], [2.252314, 3.101518, 1.988225], [1.157947, 1.772808, 4.464003], [4.038082, 1.131203, 3.627386], [1.805918, 4.712797, 4.325513], [4.686053, 4.071192, 3.488896], [5.266712, -0.204182, 5.964675], [3.591686, 2.742482, 5.964675], [-0.0, 0.0, 0.0], [2.922, 2.922, 0.0], [-0.0, 0.0, 3.97645], [2.922, 2.922, 3.97645], [2.928177, -0.245388, 1.988225], [-0.065343, 2.749235, 1.988225], [2.915823, 0.245388, 5.964675], [0.065343, 3.094765, 5.964675]]}}], "superlattice": {"thicknesses_A": {"Ba₀.₅Sr₀.₅HfO₃": 22.7, "La₀.₅Bi₀.₅ScO₃": 25.8}, "atoms_held": [1, 3, 6, 8, 11, 14, 17, 20, 23, 26, 29, 31, 34, 36, 39, 42, 45, 48, 51, 53, 56, 59, 63, 66, 70, 73, 76, 79, 82, 85, 89, 92, 95, 98, 102, 105, 108, 111, 115, 118], "structure_before_relaxing_A": {"symbols": ["O", "O", "O", "O", "O", "O", "O", "O", "O", "O", "O", "O", "O", "O", "O", "O", "O", "O", "O", "O", "O", "O", "O", "O", "O", "O", "O", "O", "O", "O", "O", "O", "O", "Hf", "Hf", "Hf", "Hf", "Hf", "Hf", "Hf", "Hf", "Hf", "Hf", "Hf", "Ba", "Ba", "Ba", "Sr", "Sr", "Sr", "Ba", "Ba", "Sr", "Sr", "Sr", "O", "O", "O", "O", "O", "O", "O", "O", "O", "O", "O", "O", "O", "O", "O", "O", "O", "O", "O", "O", "O", "O", "O", "O", "O", "O", "O", "O", "O", "O", "O", "O", "O", "O", "O", "O", "O", "O", "O", "Sc", "Sc", "Sc", "Sc", "Sc", "Sc", "Sc", "Sc", "Sc", "Sc", "Sc", "Sc", "Sc", "La", "La", "La", "Bi", "Bi", "Bi", "La", "La", "La", "La", "Bi", "Bi", "Bi"], "cell": [[5.844, 0.0, 0.0], [0.0, 5.844, 0.0], [0.0, 0.0, 48.586771]], "positions": [[1.339058, 1.582951, 48.312467], [1.339058, 1.582951, 7.994732], [1.339058, 1.582951, 16.263768], [4.294497, 1.372496, 8.270704], [4.294497, 1.372496, 16.53974], [1.549503, 4.471504, 48.585103], [1.549503, 4.471504, 8.267368], [1.549503, 4.471504, 16.536404], [4.504942, 4.261049, 8.54334], [4.504942, 4.261049, 16.812376], [0.161336, 0.234651, 2.067259], [0.161336, 0.234651, 10.336295], [0.161336, 0.234651, 18.605331], [2.685296, 2.762743, 2.067259], [2.685296, 2.762743, 10.336295], [2.685296, 2.762743, 18.605331], [1.339058, 1.582951, 4.408822], [1.339058, 1.582951, 12.677858], [1.339058, 1.582951, 20.946894], [4.294497, 1.372496, 4.13285], [4.294497, 1.372496, 12.401886], [4.294497, 1.372496, 20.670922], [1.549503, 4.471504, 4.136186], [1.549503, 4.471504, 12.405222], [1.549503, 4.471504, 20.674258], [4.504942, 4.261049, 3.860214], [4.504942, 4.261049, 12.12925], [4.504942, 4.261049, 20.398286], [5.682664, 5.609349, 6.201777], [5.682664, 5.609349, 14.470813], [3.158704, 3.081257, 6.201777], [3.158704, 3.081257, 14.470813], [3.158704, 3.081257, 22.739849], [0.0, 0.0, -0.0], [0.0, 0.0, 8.269036], [0.0, 0.0, 16.538072], [2.922, 2.922, 8.269036], [2.922, 2.922, 16.538072], [0.0, 0.0, 4.134518], [0.0, 0.0, 12.403554], [0.0, 0.0, 20.67259], [2.922, 2.922, 4.134518], [2.922, 2.922, 12.403554], [2.922, 2.922, 20.67259], [2.949366, 5.816423, 2.067259], [2.949366, 5.816423, 10.336295], [2.949366, 5.816423, 18.605331], [0.038569, 2.882416, 2.067259], [0.038569, 2.882416, 10.336295], [0.038569, 2.882416, 18.605331], [2.894634, 0.027577, 6.201777], [2.894634, 0.027577, 14.470813], [5.805431, 2.961584, 6.201777], [5.805431, 2.961584, 14.470813], [5.805431, 2.961584, 22.739849], [1.157947, 1.772808, 24.24052], [1.157947, 1.772808, 32.19342], [1.157947, 1.772808, 40.146318], [4.038082, 1.131203, 25.077136], [4.038082, 1.131203, 33.030035], [4.038082, 1.131203, 40.982934], [4.038082, 1.131203, 0.349063], [1.805918, 4.712797, 24.37901], [1.805918, 4.712797, 32.33191], [1.805918, 4.712797, 40.284808], [4.686053, 4.071192, 25.215626], [4.686053, 4.071192, 33.168526], [4.686053, 4.071192, 41.121424], [4.686053, 4.071192, 0.487553], [0.577288, 0.204182, 26.716298], [0.577288, 0.204182, 34.669197], [0.577288, 0.204182, 42.622096], [2.252314, 3.101518, 26.716298], [2.252314, 3.101518, 34.669197], [2.252314, 3.101518, 42.622096], [1.157947, 1.772808, 29.192076], [1.157947, 1.772808, 37.144976], [1.157947, 1.772808, 45.097874], [4.038082, 1.131203, 28.35546], [4.038082, 1.131203, 36.308358], [4.038082, 1.131203, 44.261258], [1.805918, 4.712797, 29.053586], [1.805918, 4.712797, 37.006486], [1.805918, 4.712797, 44.959384], [4.686053, 4.071192, 28.21697], [4.686053, 4.071192, 36.169868], [4.686053, 4.071192, 44.122768], [5.266712, 5.639818, 22.73985], [5.266712, 5.639818, 30.692748], [5.266712, 5.639818, 38.645647], [5.266712, 5.639818, 46.598546], [3.591686, 2.742482, 30.692748], [3.591686, 2.742482, 38.645647], [3.591686, 2.742482, 46.598546], [0.0, 0.0, 24.728074], [0.0, 0.0, 32.680973], [0.0, 0.0, 40.633872], [2.922, 2.922, 24.728074], [2.922, 2.922, 32.680973], [2.922, 2.922, 40.633872], [2.922, 2.922, -0.0], [0.0, 0.0, 28.704524], [0.0, 0.0, 36.657422], [0.0, 0.0, 44.610322], [2.922, 2.922, 28.704524], [2.922, 2.922, 36.657422], [2.922, 2.922, 44.610322], [2.928177, 5.598612, 26.716298], [2.928177, 5.598612, 34.669197], [2.928177, 5.598612, 42.622096], [5.778657, 2.749235, 26.716298], [5.778657, 2.749235, 34.669197], [5.778657, 2.749235, 42.622096], [2.915823, 0.245388, 22.73985], [2.915823, 0.245388, 30.692748], [2.915823, 0.245388, 38.645647], [2.915823, 0.245388, 46.598546], [0.065343, 3.094765, 30.692748], [0.065343, 3.094765, 38.645647], [0.065343, 3.094765, 46.598546]]}, "structure_after_relaxing_A": {"symbols": ["O", "O", "O", "O", "O", "O", "O", "O", "O", "O", "O", "O", "O", "O", "O", "O", "O", "O", "O", "O", "O", "O", "O", "O", "O", "O", "O", "O", "O", "O", "O", "O", "O", "Hf", "Hf", "Hf", "Hf", "Hf", "Hf", "Hf", "Hf", "Hf", "Hf", "Hf", "Ba", "Ba", "Ba", "Sr", "Sr", "Sr", "Ba", "Ba", "Sr", "Sr", "Sr", "O", "O", "O", "O", "O", "O", "O", "O", "O", "O", "O", "O", "O", "O", "O", "O", "O", "O", "O", "O", "O", "O", "O", "O", "O", "O", "O", "O", "O", "O", "O", "O", "O", "O", "O", "O", "O", "O", "O", "Sc", "Sc", "Sc", "Sc", "Sc", "Sc", "Sc", "Sc", "Sc", "Sc", "Sc", "Sc", "Sc", "La", "La", "La", "Bi", "Bi", "Bi", "La", "La", "La", "La", "Bi", "Bi", "Bi"], "cell": [[5.844, 0.0, 0.0], [0.0, 5.844, 0.0], [0.0, 0.0, 48.586771]], "positions": [[1.273028, 1.635738, 48.262957], [1.339058, 1.582951, 7.994732], [1.350037, 1.561385, 16.265796], [4.294497, 1.372496, 8.270704], [4.316882, 1.396354, 16.610888], [1.746241, 4.672222, 48.312806], [1.549503, 4.471504, 8.267368], [1.526629, 4.448815, 16.46486], [4.504942, 4.261049, 8.54334], [4.480373, 4.273049, 16.805402], [0.20691, 0.136518, 2.069199], [0.161336, 0.234651, 10.336295], [0.246939, 0.154077, 18.609481], [2.626513, 2.865658, 2.078867], [2.685296, 2.762743, 10.336295], [2.591763, 2.852145, 18.615142], [1.380864, 1.521743, 4.395565], [1.339058, 1.582951, 12.677858], [1.381457, 1.570577, 21.007272], [4.347632, 1.419379, 4.070615], [4.294497, 1.372496, 12.401886], [4.272507, 1.32022, 20.489339], [1.480387, 4.403808, 4.229647], [1.549503, 4.471504, 12.405222], [1.674164, 4.570283, 20.971728], [4.450618, 4.304235, 3.884697], [4.504942, 4.261049, 12.12925], [4.602425, 4.194836, 20.332388], [5.655375, 5.635398, 6.209366], [5.682664, 5.609349, 14.470813], [3.172582, 3.056581, 6.205885], [3.158704, 3.081257, 14.470813], [3.384694, 2.814002, 22.682274], [0.010164, 0.046483, 0.027548], [0.0, 0.0, 8.269036], [0.002325, -0.019347, 16.543532], [2.922, 2.922, 8.269036], [2.9034, 2.923415, 16.543], [-0.004058, -0.020445, 4.155145], [0.0, 0.0, 12.403554], [0.001716, 0.013688, 20.695889], [2.911742, 2.917217, 4.128099], [2.922, 2.922, 12.403554], [2.974968, 2.9533, 20.68674], [2.938976, 5.800961, 2.06642], [2.949366, 5.816423, 10.336295], [2.945588, 5.807884, 18.608749], [0.025974, 2.845631, 2.158245], [0.038569, 2.882416, 10.336295], [-0.003554, 2.827882, 18.547136], [2.899284, 0.019219, 6.204347], [2.894634, 0.027577, 14.470813], [5.811638, 2.954201, 6.20659], [5.805431, 2.961584, 14.470813], [5.892491, 3.105115, 22.74552], [1.309011, 1.62792, 24.280854], [1.157947, 1.772808, 32.19342], [1.170185, 1.760451, 40.126826], [4.082827, 1.115302, 24.985494], [4.038082, 1.131203, 33.030035], [4.043863, 1.145587, 40.995076], [4.167656, 1.175021, 0.097325], [1.806603, 4.678427, 24.337802], [1.805918, 4.712797, 32.33191], [1.7965, 4.703574, 40.263306], [4.713826, 4.052116, 25.163142], [4.686053, 4.071192, 33.168526], [4.665641, 4.089382, 41.144665], [4.792806, 4.026944, 0.221379], [0.581789, 0.109449, 26.719135], [0.577288, 0.204182, 34.669197], [0.587137, 0.147231, 42.599473], [2.260334, 3.133245, 26.708637], [2.252314, 3.101518, 34.669197], [2.248572, 3.114838, 42.613176], [1.165675, 1.767644, 29.194644], [1.157947, 1.772808, 37.144976], [1.27137, 1.661588, 45.091956], [4.0292, 1.131006, 28.337421], [4.038082, 1.131203, 36.308358], [4.082276, 1.132889, 44.310845], [1.799685, 4.704291, 29.068818], [1.805918, 4.712797, 37.006486], [1.843993, 4.733762, 44.920117], [4.678268, 4.081348, 28.193858], [4.686053, 4.071192, 36.169868], [4.718392, 4.056835, 44.163744], [5.338097, 5.671108, 22.682091], [5.264167, 5.632362, 30.688581], [5.266712, 5.639818, 38.645647], [5.342382, 5.507931, 46.586496], [3.596851, 2.745697, 30.687931], [3.591686, 2.742482, 38.645647], [3.495293, 2.862168, 46.588461], [0.05827, 0.024735, 24.728866], [0.0, 0.0, 32.680973], [0.006367, 0.017005, 40.626162], [2.889944, 2.899101, 24.705883], [2.922, 2.922, 32.680973], [2.902401, 2.925519, 40.630378], [2.92496, 2.942728, 0.038086], [0.00527, 0.020462, 28.698776], [0.0, 0.0, 36.657422], [0.059772, 0.044436, 44.560958], [2.913227, 2.9261, 28.700038], [2.922, 2.922, 36.657422], [2.830619, 2.912183, 44.601092], [2.939759, 5.612753, 26.684736], [2.928177, 5.598612, 34.669197], [2.942819, 5.610309, 42.639181], [5.76956, 2.834894, 26.698728], [5.778657, 2.749235, 34.669197], [5.729598, 2.805952, 42.63735], [2.916078, 0.243572, 22.797885], [2.915086, 0.246448, 30.688012], [2.915823, 0.245388, 38.645647], [2.869213, 0.270256, 46.552749], [0.072401, 3.105615, 30.695413], [0.065343, 3.094765, 38.645647], [-0.200195, 3.263312, 46.721401]]}}, "run_times": ["r²SCAN relaxation of a strained layer in the DFT code, 4 runs (20 atoms): 26 to 240 s each on 16 vCPUs (AMD EPYC).", "r²SCAN bands and permittivity of a strained layer in the DFT code, 2 runs (20 atoms): 123 to 161 s each on 16 vCPUs (AMD EPYC, Intel Xeon).", "r²SCAN, HSE06, dielectric-dependent hybrid and spin–orbit levels of a strained layer in the DFT code, 2 runs (20 atoms): 202 to 259 s each on 16 vCPUs (AMD EPYC).", "r²SCAN relaxation of the superlattice (120 atoms): 478 s on 16 vCPUs (Intel Xeon)."]}